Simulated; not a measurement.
{"film": "amorphous In–Ga oxide (In:Ga = 1:5)", "defect": "one added H", "method": "Plane-wave PAW DFT in VASP 6.6.1, with the potentials In_d, Ga_d_GW, Zn, O and H, at 450 eV, in a periodic amorphous cell of about 72 metal atoms, made self-consistent at the one k-point (¼, ¼, ¼). Each run begins with a rough one in PBEsol, which in a charged cell gives a BRMIX warning, as it starts from neutral atoms. Every run is a single point at a structure that r²SCAN relaxed in our DFT code, in a cell that a learned potential had quenched. A defect's structure is a minimum from a search about one site. It needn't be the lowest there, nor its charge the stable one. The cell has one defect for about 100 O, and a uniform background cancels any charge. Its O are matched to the perfect film's by the least movement, which also names any vacant site, and a distance from the defect is from the nearest of that site and its H. r²SCAN and LAK are meta-GGAs, and HSE06 is a screened hybrid. A quadrupole coupling, as NMR sees it, is C_Q = eQV_zz/h, where V_zz is the largest principal value in size of the electric field gradient at the nucleus, with the atoms at rest and no spin. η is that tensor's asymmetry, from 0 to 1, and near 1 the sign of C_Q means little. Q is 2.85783 for ²H, −25.58 for ¹⁷O, 772 for ¹¹⁵In, 107 for ⁷¹Ga and 122 for ⁶⁷Zn, in mb (Pyykkö, Mol. Phys. 116, 1328, 2018), the last good to 8%. The cores are frozen, so their polarisation is left out. The atoms described are any H, any hydroxyl's O, the nearest metal to any H on metal and, where electrons are trapped, the nearby metal or pair of metals whose spheres gain most s electrons in r²SCAN. Beside an H, those must also match the metals that hold the electrons in our DFT code. If that leaves no O or no metal, the most changed one is added, which is that within 4 Å whose 1s level the defect moves most, up or down. In, Ga and Zn count as bonded to O within 2.65, 2.35 and 2.5 Å, and to H within 2.45, 2.2 and 2.25, and H to O within 1.3.", "film's_making": "The film is modelled by 8 cubic, periodic and stoichiometric cells of 180 atoms, with no surface and no hydrogen of their own. A learned potential cooled each from a melt, at 10 K/ps from 1,900 to 700 K, at no pressure. r²SCAN relaxed the cells to zero pressure, though a cube keeps a shear stress of about 1 GPa, and aged them: it put a vacancy (neutral, and +2) or a proton at each O, or a hydride beside each metal atom, relaxed, undid that and relaxed again, and kept any form that was over 0.04 eV lower with no O–O or metal–metal bond. A wider search can still find lower ones. A sputtered or ALD film isn't made so, and its structure may differ.", "known_errors": "Against PySCF's r²SCAN with all electrons in 11 small molecules, the gradients at In, Ga and Zn were on average 10 to 12% too small with the usual potentials, and 2 to 4% with semicore ones, which free the next s and p shells. With either they were about 4% too small at O, and 3% too large at H. In four cells of amorphous InGaZnO₄, semicore potentials raised In's by 10%, Ga's by 9% and Zn's by 4%. No value here is corrected for that. In five defects' cells with the usual potentials, a cutoff of 600 eV or four k-points moved an element's in r²SCAN by under 1% on average. No larger cell was tried, and no second code has repeated a film.", "lab_check": "Against seven measured couplings of Zn, Ga and O in crystalline oxides and hydroxides, r²SCAN's median miss was 20%, which misses our bar of 15%, LAK's 20% and HSE06's 18%. r²SCAN's were 20 to 26% too small at three Ga, 43% at the one Zn, and up to 17% too large at three O. With semicore potentials, which we tried afterwards, its median miss was 18%. We found none at In or H, or in a film.", "series": "Quadrupole couplings: added H atoms in amorphous In–Ga oxide (In:Ga = 1:5)", "cell": {"name": "cell 3, site 151", "atoms_with_no_defect": "In12 Ga60 O108", "side_Å": 13.06, "film's_density_g/cm³": 5.5}, "charge": "−1", "hydrogen_is": "H on metal", "atoms_within_4_Å_of_the_defect_or_described_below,_by_their_numbers_in_this_cell,_xyz_in_Å": "H 180: 0.00 0.00 0.00; Ga 29: -1.25 0.62 -0.64; Ga 38: 1.37 -0.19 1.80; O 118: 0.56 -1.84 1.55; O 133: 2.26 0.86 0.61; O 127: -0.91 -0.13 -2.38; O 131: -1.26 2.00 1.00; O 99: 2.03 -1.11 -1.54; Ga 68: 0.93 -0.24 -2.71; O 82: -1.89 -1.10 2.00; O 151: -3.02 0.11 -0.36; O 85: 0.23 0.68 3.04; O 116: -1.64 2.29 -1.54; Ga 66: 3.07 0.52 -1.03; In 10: -1.83 0.84 2.76; O 105: 2.10 1.28 -2.53; Ga 21: -0.16 3.27 1.88; Ga 53: -3.47 -1.17 1.08; O 179: 1.13 3.60 0.60; O 150: -1.30 -3.07 -1.89; Ga 57: -0.81 -2.48 2.83; Ga 44: 1.40 -3.44 1.24", "about_this_form": ["This form came from a search for H on metal, which usually isn't the lowest at this charge: in r²SCAN a hydroxyl beside a metal–metal bond is often lower."], "nuclei": [{"nucleus": "²H of atom 180", "is": "an H on metal", "neighbours_(and_how_many_O_each_metal_has)": "Ga at 1.54 Å (4 O); nearest O at 2.47 and 2.50 Å", "C_Q_MHz": {"r²SCAN": 0.087, "LAK": 0.091, "HSE06": 0.088}, "η": {"r²SCAN": 0.12, "LAK": 0.13, "HSE06": 0.12}}, {"nucleus": "¹⁷O of atom 116", "is": "the most changed O within 4 Å", "neighbours_(and_how_many_O_each_metal_has)": "Ga at 1.80 Å (4 O), Ga at 1.93 Å (5 O), Ga at 1.93 Å (4 O)", "from_the_defect_Å": 3.21, "in_the_perfect_film": "Ga at 1.81 Å (4 O), Ga at 1.90 Å (4 O), Ga at 1.94 Å (5 O)", "moved_from_there_Å": 0.36, "in_the_perfect_film_in_r²SCAN": {"C_Q_MHz": 6.38, "η": 0.45}, "C_Q_MHz": {"r²SCAN": 5.37, "LAK": 5.01, "HSE06": 5.57}, "η": {"r²SCAN": 0.81, "LAK": 0.83, "HSE06": 0.8}}, {"nucleus": "⁷¹Ga of atom 29", "is": "the nearest metal to an H on metal", "neighbours": "O at 1.86, 1.92, 1.93 and 2.15 Å; H at 1.54 Å; nearest metal Ga at 3.04 Å", "from_the_defect_Å": 1.54, "in_the_perfect_film": "O at 1.81, 1.83, 1.84 and 1.90 Å; nearest metal Ga at 3.04 Å", "moved_from_there_Å": 0.36, "in_the_perfect_film_in_r²SCAN": {"C_Q_MHz": -17.1, "η": 0.97}, "C_Q_MHz": {"r²SCAN": -33.7, "LAK": -33.6, "HSE06": -34.6}, "η": {"r²SCAN": 0.37, "LAK": 0.36, "HSE06": 0.36}}], "other_atoms_within_4_Å": {"columns": "the atom (and its neighbours), its distance from the defect in Å, C_Q in MHz in the perfect film in r²SCAN, the same here in r²SCAN, LAK and HSE06, and η here in r²SCAN", "rows": ["Ga 38 (4 O) 2.27 -18.4 -19.7 -19.9 -20.4 0.67", "O 118 (Ga3) 2.47 5.21 5.54 5.23 5.68 0.65", "O 133 (Ga3) 2.50 5.26 5.87 5.53 6.04 0.74", "O 127 (InGa2) 2.55 5.66 4.90 4.62 5.08 0.41", "O 131 (InGa3, was InGa2) 2.57 -5.58 4.48 4.27 4.62 0.08", "O 99 (InGa2) 2.78 4.86 5.03 4.72 5.18 0.32", "Ga 68 (4 O) 2.87 -23.7 -25.8 -25.7 -26.9 0.64", "O 82 (InGa2) 2.96 5.99 6.17 5.87 6.33 0.27", "O 151 (Ga3) 3.05 4.25 4.55 4.26 4.67 0.53", "O 85 (InGa2) 3.12 4.47 4.58 4.35 4.74 0.30", "Ga 66 (5 O) 3.28 -19.4 -19.8 -20.0 -20.5 0.65", "In 10 (5 O) 3.42 254 261 258 274 0.65", "O 105 (Ga3) 3.53 4.99 4.97 4.59 5.16 0.49", "Ga 21 (4 O) 3.77 12.7 19.1 19.2 19.7 0.40", "Ga 53 (5 O) 3.82 -14.8 -15.9 -16.1 -16.6 0.26", "O 179 (InGa2) 3.82 5.86 6.01 5.67 6.20 0.27", "O 150 (InGa2) 3.84 5.87 5.56 5.12 5.84 0.36", "Ga 57 (5 O) 3.84 17.4 17.2 17.2 17.6 0.81", "Ga 44 (4 O) 3.91 -18.5 -17.3 -17.3 -18.1 0.90"]}, "run_times": ["r²SCAN ground state, with core levels and field gradients, in VASP, 2 runs (180 to 181 atoms): 580 to 642 s each on 16 vCPUs (Intel Xeon).", "LAK ground state, with core levels and field gradients, in VASP (181 atoms): 919 s on 16 vCPUs (Intel Xeon).", "HSE06 ground state, with core levels and field gradients, in VASP (181 atoms): 3,161 s on 16 vCPUs (AMD EPYC)."]}